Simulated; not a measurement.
{"formula": "Gd6Mg23C", "space_group": "Fm-3m", "property": "electric field gradients and quadrupole couplings", "method": {"name": "r²SCAN", "program": "dft", "known_error": "In our tests on 74 crystals, none a known magnet or with a U, 83 quadrupole couplings lay typically 10% from the measured ones, but small ones can be far off, and in four salts with nearly degenerate d orbitals Fe's Mössbauer splittings were mostly 1.6 to 3 times too large."}, "notes": ["The gradients are for atoms at rest. Vzz is the tensor's principal value of largest size. A coupling is the size of eQVzz/h, for the isotope's tabulated quadrupole moment Q (Stone, IAEA, INDC(NDS)-0833, 2021). A site's number counts its element's sites in the structure's order.", "Spin–orbit coupling is left out, which can move the gradients at and beside Gd. In our tests it moved some heavy elements' by next to nothing, and Bi's in Bi₂Se₃ by over half.", "The gradient at Gd is less sure than the known error says: in our tests on three metals, Gd's was 0.4 to 1.6 times the measured one.", "The remaining notes are on the crystal's structure and ground state.", "r²SCAN can choose the wrong magnetic order in a metal."], "caution": "Some of these results are doubtful; see the notes after them.", "structure": {"cell": {"a": 14.257}, "sites": [["Gd", "24e", 0.3213, 0, 0], ["Mg", "4a", 0, 0, 0], ["Mg", "24d", 0, 0.25, 0.25], ["Mg", "32f", 0.12, 0.12, 0.12], ["Mg", "32f", 0.329, 0.329, 0.329], ["C", "4b", 0.5, 0.5, 0.5]], "relaxed_in": "r²SCAN", "starting_structure": "a measured one from the Crystallography Open Database"}, "values": {"sites": {"Gd": {"Vzz_1e21_V_per_m2": -7.36, "asymmetry": 0.01, "isotope": "155Gd", "quadrupole_coupling_size_MHz": 226, "highest_NQR_line_MHz": 113}, "Mg1": {"Vzz_1e21_V_per_m2": -0.02}, "Mg2": {"Vzz_1e21_V_per_m2": -0.59, "asymmetry": 0.22, "Vzz_axis": "along ⟨110⟩", "isotope": "25Mg", "quadrupole_coupling_size_MHz": 2.86, "highest_NQR_line_MHz": 0.849}, "Mg3": {"Vzz_1e21_V_per_m2": -0.22, "asymmetry": 0.12, "Vzz_axis": "towards a neighbouring Mg", "isotope": "25Mg", "quadrupole_coupling_size_MHz": 1.06, "highest_NQR_line_MHz": 0.316}, "Mg4": {"Vzz_1e21_V_per_m2": 0.08, "asymmetry": 0.0, "Vzz_axis": "at 42° to its shortest bond (to Mg)", "isotope": "25Mg", "quadrupole_coupling_size_MHz": 0.366, "highest_NQR_line_MHz": 0.11}, "C": {"Vzz_1e21_V_per_m2": -0.07, "asymmetry": 0.0}}}, "ground_state": {"method": "r²SCAN", "program": "dft", "energy_above_hull_meV_per_atom": 0, "magnetic_order": "antiferromagnetic"}, "notes_on_the_results": {"notes": ["At Mg1, a coarser mesh of k-points changes the gradient by 44%.", "At Mg3, a coarser mesh of k-points changes the gradient by 8%.", "At Mg4, a coarser mesh of k-points changes the gradient by 31%.", "The structure's symmetry would allow no gradient at Mg1, but the magnetic order, or a distortion too slight to be shown, breaks that symmetry.", "At Gd and C, a coarser mesh of k-points may change the gradient by up to a quarter, or by 0.04 × 10²¹ V/m² where it is small.", "At Mg1 the asymmetry comes out as 0.00, with Vzz along ⟨100⟩, and 25Mg's coupling and highest NQR line as 0.102 and 0.03 MHz. Only Vzz is given as a value, and it shows only that the gradient is near zero, since in a metal so small a one may be mostly the k-mesh's noise.", "The gradients are those of the magnetic state, whose order, uneven filling of the orbitals or slight distortion can give a site a gradient or an asymmetry that the structure's symmetry forbids. Where it makes a site's atoms differ, the largest is given. Vzz runs from −0.59 to −0.49 at Mg2. An NQR line leaves out the hyperfine field of that order, which would split it.", "The remaining notes are on the crystal's structure and ground state.", "In its magnetic order, a distortion strains the crystal by up to 0.3%, which is averaged out in the structure that is given."]}, "run_times": {"this_property": ["r²SCAN single point with electric field gradients, 2 runs (60 atoms, spin-polarised): 3.0 min (36 k-points) and 7.1 min (72 k-points) on 16 vCPUs (AMD EPYC)."]}}